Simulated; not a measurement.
{"film": "Ti5Si3", "face": "Ti₅Si₃(0001)", "precursor": "TiCpCl3", "co_reactants": ["SiCl4", "H2"], "abbreviations": {"CpH": "cyclopentadiene, C5H6", "Cp": "cyclopentadienyl, C5H5"}, "about": "A calculated cycle of thermal atomic layer deposition (ALD), in growth on one face of the film itself, so it says nothing of nucleation on another material. Its values are calculated, and use a measurement only where they say so. The precursor and the process may never have been tried, and volatility wasn't calculated. * marks an adsorbed species, (g) a gas and (s) a solid. Formulas show which atoms are joined, and no multiple bonds.", "caveat": "In rev-vdW-DF2's tests of this slab with Cl, CO and an adatom, a finer k-mesh than the energies' moved an energy of adsorption by up to 0.005 eV (0.2%), and more held layers by 0.08 eV (3.8%), where the percentages are of those energies' mean size. The moments lie in the slab's held underside, and the calculated crystal has none. They vary by a few μB a cell with the method and the k-mesh, at little cost in energy. r²SCAN+rVV10 would make the clean slab a stronger magnet, and 10 meV an atom lower than without spin, but that state isn't used.", "series": ["Thermal ALD on Ti₅Si₃(0001) with SiCl4 and then H2, in which the metal's precursor changes", "Thermal ALD on Ti₅Si₃(0001) from TiCpCl3, in which the co-reactant changes", "Thermal ALD from TiCpCl3 and SiCl4 and then H2, in which the film or its face changes"], "conditions": "TiCpCl3 at 10 Pa for 2 s, then SiCl4 at 100 Pa for 10 s, then H2 at 100 Pa for 10 s, each followed by 5 s in vacuum.", "method": {"slab": "The slab was cut from the crystal at rev-vdW-DF2's lattice (a = 7.444, c = 5.105 Å), and is 7.7 Å thick, with its lowest 53% of atoms held and Si and Ti outermost. In rev-vdW-DF2 it had the lowest surface energy of 13 endings of 3 low-index faces that aren't polar, each in its smallest cell, at chemical potentials midway between those of the film's equilibria with its two neighbouring solids. It's a magnet in rev-vdW-DF2, with up to 0.3 μB on an atom, and the learned potentials that proposed its structures take no spin.", "dft": "Plane-wave PAW DFT in our DFT code. Each adsorbed fragment and each step was calculated alone on a slab about 11 to 14 Å wide. Learned potentials proposed poses and paths, and rev-vdW-DF2 gave the structures and the adsorbates' harmonic vibrations. r²SCAN+rVV10, optB88-vdW and RPBE are single points on those. optB88-vdW is close kin to rev-vdW-DF2, so their agreement shows little. RPBE has no dispersion, and can leave a molecule unbound on those structures, which acts as a false barrier to its landing, so its kinetics means little for bulky precursors. r²SCAN+rVV10 would make this slab a magnet, so for states with a moment it ran without spin, and rev-vdW-DF2's change with spin was added. ", "network": "The steps were listed by rule: the loss of each ligand, the scissions of small fragments, chosen transfers of H and of ligands, and the ways to volatile products. A step outside that list may be faster. A metal complex or silane that any of our cycles doses is taken only in the pose in which it lands, even where a step makes it on the face. Some have a form that is lower by 0.2 to about 2 eV, so such a step can be far too slow. A larger ligand breaks down only by the one or two routes that a rough search with the learned potential PET-MAD found easiest, and takes H in one order. That choice matters: for one Ru precursor, adding other cycles' carbon fragments cut the growth 7 to 600 times, and the precursor's own deposition thousands of times.", "rates": "Harmonic transition-state theory, on the adsorbates' own modes less a saddle's lowest, with those under 50 cm⁻¹ raised to that, and ideal gases with their full entropy. There's no tunnelling, and equivalent paths count once. Diffusion and a molecule's landing in its adsorbed state are assumed to have no barrier. An atom joins or leaves a solid, with no barrier, as a bare adatom. On a flat face a lone one usually lies well above the solid, so the last ligand may leave more easily at a real step or island. A metal atom can also do so with one of the face's O, as at a kink, and in a further run with one halogen. Either can give etching, which may or may not be real. Where DFT's layers of a compound film's own elements, or of Al or Zn, gather into islands, atoms also pass straight between those and the solids, which can speed etching as well as growth, though a step's values are a lone adatom's. Other atoms first have to leave theirs.", "simulation": "Our own mean-field rate equations, with 15 sites a nm² and nothing fitted to measurements, ran from the clean face for up to 100 cycles. Residues can go on building up for thousands, so even a growth that isn't marked as still changing may later fall, or stop. By-products never return, one with a metal, Si or B but no C or H leaves no faster than its vapour pressure in that functional allows (where it isn't also a reactant, and the calculated solids and 100 Pa of O2 can make it up; RPBE's is often many powers of ten above the others', and can give false etching), and the face keeps its structure. In a cycle, residues stay on top and block the face, and a solid that their chemical potentials favour is only noted. The precursor was also run by itself, on the steps that all its cycles on this face share, and once more with its metal's carbides, nitrides, oxides and phosphides free to grow and one atomic layer of the film within reach. Any carbon of its own can also become graphite, with no barrier, in a third such run, and in no other. In those three its own O, and its N except on a nitride, are crowded as its other fragments are. No other solid has a surface of its own, so the model can miss the growth of an oxide that ends a real window. The cycles ended sooner only where they repeated exactly, or were very slow to integrate. Any others are marked as still changing if their deposit varied by over 5% plus 0.005 atoms a nm² in the last 30, unless they swing. A swing's mean can depend on the time steps. The metal and each calculated compound of the film's two elements can grow, with no barrier to nucleation or to mixing, though a bare metal atom reaches a compound only through its pure solid, and one atomic layer of the earlier film can react in each cycle, or in the whole of a reactant's run by itself. Many windows rest on that depth. Si or B that nothing takes up stays adsorbed, so its dose limits itself by assumption. Bare foreign adatoms that are under 1e-20 a site name no solid, unless the face also holds islands of them, or bare carbon chains.", "crowding": "A fragment's binding weakens as in DFT's layers of it, or of one with the same two or more atoms other than H, and steeply beyond the densest, which a small cell can make too sharp for a large ligand. Any other, and NH3, is raised by the layer's spreading pressure times its van der Waals footprint, and if it's volatile by at most its binding. Any attraction in DFT's layers is left out, unless single atoms gather into islands. A gas with a calculated vapour pressure counts as volatile above 1e-4 Pa, a sharp switch that can itself start or stop the growth. Only this cycle's own layers lend their curves, so another cycle on this face may crowd the same fragment differently. A molecule that may lie on top of the layer takes almost no room, so one that evaporates slowly can pile up past a layer. A metal complex's saddle is raised as its reactants are, and any other by the mean of its two sides. There are no hydrogen bonds between unlike species, so NH3 and H2O are hindered too much. In 5678 of our rev-vdW-DF2 calculations of a fragment or a saddle in a layer of another, made after this rule was chosen, the mean rise was 0.52 eV, and 0.80 eV by this rule, whose mean error was 0.50 eV (77% of the rises' mean size). 40% of those layers were of O, CO, Cl or F, and 75% on pure metals. A full layer can jam, since a step's products need their whole size in it, which can give a false lack of growth. Growth can be very sensitive to those sizes: making one residue 7% smaller cut one cycle's a hundredfold, and giving fragments that differ only in H their own sizes, in place of one, moved some onsets by over 200 K, in several functionals alike. The model also assumes that H crowds only H, that bare metal atoms crowd only each other, that a co-reactant's own O, N, halogen, Si, B, Al or Zn species crowd only each other (but for O beside a halide or oxide precursor), and that all the rest crowd each other. In DFT's layers those groups do crowd each other. The assumption stands in for a real layer's defects and for reactions on top of it, so the groups' amounts can add up to more than a real face holds. One further run has a single group. Where a layer was calculated in two cells, and its lone fragment binds more strongly in the wider one than in the narrower, that gain is left out, as is any smaller repulsion."}, "checks_against_measurements": ["This model missed our pass mark against published processes (70% of each outcome right, and temperatures within 50 K, better than guessing their median and 75% in order). So did an earlier version, whose cases guided its changes. It ran at its own doses, on flat faces, and is fitted to no case, but wasn't built blind to any. Growth counted, self-limited or not, at any temperature that the paper tried, unless one foreign solid stayed favoured. The figures are rev-vdW-DF2's. Its new cases are too few for a pass. Of 6 processes that grew the metal, it grew it in 3, but all of those are just old cases with one more dose. In 6 that grew an oxide or a nitride, it grew no metal, but nothing else either. For 7 precursors, its temperatures of decomposition were a mean 219 K from the published ones (42% of the absolute temperature; +162 K with its sign), or 120 K (23%; +40 K) if their carbon can become graphite, against 85 K for guessing their median. Many of the published ones are only upper bounds, and one is disputed. On the old cases, which are no test of the changes, it grew the metal in 19 of the 24 that did (RPBE in 4, and rev-vdW-DF2 in 2 if every adsorbate crowds every other), and wrongly in 3 of the 11 that didn't. It was off by 78 K (16%; +58 K) in 18 lowest reported temperatures of growth, against 47 K for guessing, and by 267 K (50%; +255 K) in 8 of decomposition, or 126 K (24%; +37 K) with graphite, against 86 K. Temperatures outside 50 to 650 °C count as those ends, and without graphite 9 of the 15 precursors didn't decompose below 650 °C. Most of the processes that grew the metal burn the ligands of Ru, Rh or Ir, and none confirms the model's growth from a chloride, or of a silicide or an aluminide.", "The model also missed our pass mark on published processes for Co, Cu, Ni, Pt, W and four nitrides, with no silicide or aluminide among them. They were listed beforehand, but the model was then changed after runs on closely related cycles, and a few weren't calculated. In rev-vdW-DF2 it grew the metal in 13 of 15 that did (7 if every adsorbate crowds every other, and 4 in RPBE), though two of those were only a Cu precursor's own decomposition. The count stayed at 13 until more of nitrogen's steps were added, which made it 14, but that came after these results had been seen, so the gain is no test. It grew the metal in just 2 of 12 more that had been set aside as poorer tests. It grew a conducting nitride in 2 of 10 that did, and only from 450 °C. Of 28 that gave an oxide, another nitride or nothing, it wrongly grew the conductor in 11 (4 with that crowding), and nothing in 14. With O₂ or O₃ as the only co-reactant, all 12 processes of Co, Cu, Ni and W really gave oxides, but it gave the metal in 7. It was off by a mean 122 K (23% of the absolute temperature; +89 K with its sign) in 11 lowest reported temperatures of growth, most of all on the nitrides, against 79 K for guessing their median. In 11 temperatures of decomposition, many only bounds and none on Cu or Ni, it was off by 264 K (51%; +264 K), or 135 K (26%; +84 K) with graphite, against 66 K. Those figures count as 650 °C the 2 that didn't grow below that, and the 7 that didn't decompose (1 with graphite).", "Against the tabulated enthalpies of 26 whole reactions of 12 precursors (halides, carbonyls and RuO₄), for each molecule of precursor, the mean absolute error was 1.57 eV (47% of the mean size) in rev-vdW-DF2, 1.59 (47%) in r²SCAN+rVV10, 1.94 (57%) in optB88-vdW and 1.76 (52%) in RPBE. Every one was too far uphill in every method, so the methods' spread doesn't show this error. VASP repeated three of them in all but RPBE, and was a further 0.05 to 0.36 eV uphill (2% to 13% of the error). In rev-vdW-DF2, 93 differences between them of over 0.3 eV (5.1 on average) were 15% off, and 95% had the right sign. So rev-vdW-DF2 missed our pass mark (0.5 eV and 15%). For 3 that burn two precursors' ligands, the mean absolute error was 5.53 eV (8.9% of the mean size) in rev-vdW-DF2, 4.46 (7.1%) in r²SCAN+rVV10, 5.67 (9.1%) in optB88-vdW and 4.88 (7.8%) in RPBE. So rev-vdW-DF2 missed our pass mark (the same).", "Against 15 barriers of small molecules on Ru, Rh, Ir and NiAl, derived from measurements (three are those of functionals that match molecular beams, one of them RPBE), the mean absolute error was 0.41 eV (46% of the mean size) in rev-vdW-DF2, 0.50 (55%) in r²SCAN+rVV10, 0.35 (39%) in optB88-vdW and 0.16 (18%) in RPBE. On average rev-vdW-DF2 put the 7 from the gas 0.56 eV (77%) too low, the 5 splittings on the surface 0.29 eV (31%) too low and the 3 recombinations 0.28 eV (22%) too high. In rev-vdW-DF2, 29 differences between them of over 0.2 eV (0.87 on average) were 58% off, and 86% had the right sign. So rev-vdW-DF2 missed our pass mark (0.2 eV and 25%, with differences under 50% off and 85% right in sign). RPBE met it. Trends between faces are barely tested. No measured case had a halogen, a precursor or a large ligand, or was on Mo or a silicide.", "Against 9 binding energies of H, O and small molecules on Ru, Rh and Ir, derived from measurements, the mean absolute error was 0.33 eV (29% of the mean size) in rev-vdW-DF2, 0.49 (43%) in r²SCAN+rVV10, 0.33 (29%) in optB88-vdW and 0.29 (25%) in RPBE. In rev-vdW-DF2, all of them were too strong. RPBE's error is mostly that of NH₃ and two alkanes, which it binds too weakly or not at all. In rev-vdW-DF2, 7 differences between them of over 0.2 eV (0.61 on average) were 25% off, and 100% had the right sign. So rev-vdW-DF2 missed our pass mark (0.2 eV and 25%, with differences under 50% off and 85% right in sign). Trends between faces are barely tested. No measured case had a halogen, a precursor or a large ligand, or was on Mo or a compound."], "this_network": {"fragments": 71, "steps": {"with a saddle": 84, "with no saddle on their lowest proposed path": 8, "with an estimated top": 11, "dropped, since a fragment of theirs falls apart by itself": 1}, "layers": 14}, "how_steps_are_given": "Each functional's list is the reaction energy and the barrier (electronic, in eV), and log10 of the rate constant per second at 200, 300 and 400 °C. All are for the bare face, and count from reactants that lie apart, so crowding changes them. A rate is the constant times each reactant's coverage, and a landing's is for one site at its dose's pressure. The bonds and the prefactor are rev-vdW-DF2's, and the prefactor goes with the electronic barrier at 300 °C. The lists of fastest steps rank only scissions, chosen transfers and desorption, and not additions or most other reverse steps, which may be faster.", "cycle": {"simulation": "rev-vdW-DF2's at 400 °C", "outcome": "etching, with solid TiC favoured", "route": "A closed route for one unit of film, which doesn't run at any useful rate. It's pieced together from the commonest steps in any of that simulation's cycles, with a preference for taking up a co-reactant and for ordinary by-products.", "net": {"reaction": "5 TiCpCl3(g) + 3 SiCl4(g) + 16 H2(g) → Ti5Si3(s) + 5 CpH(g) + 27 HCl(g)", "electronic energy, and free energy at 200, 300 and 400 °C with each gas at 1 bar, in eV": {"rev-vdW-DF2": [26.93, 20.83, 19.52, 18.24], "r²SCAN+rVV10": [28.74, 22.64, 21.33, 20.06], "optB88-vdW": [28.86, 22.76, 21.45, 20.18], "RPBE": [24.23, 18.13, 16.82, 15.55]}, "agreement": "The functionals agree on the sign at 300 °C, where they differ by up to 4.63 eV, or 23% of its mean size.", "by_other_methods": {"about": "Enthalpy at 298 K, partly from measurement. The gases and the solid's free atoms are in each method, in Gaussians, with rev-vdW-DF2's vibrations. The atoms condense by their elements' measured enthalpies of sublimation (CRC Handbook, 2000), and a compound forms from its elements in rev-vdW-DF2. It has no spin–orbit coupling, whose lowering of a heavy atom would put deposition further downhill. No rate or simulation uses it. Against the tabulated enthalpies of 12 reductions of gaseous halides and oxides by H₂, the mean absolute error was 0.46 eV (20% of the mean size) in ωB97M-V, 0.55 (23%) in ωB97M(2) and 0.35 (15%) in CCSD(T). So ωB97M-V missed our pass mark (0.5 eV and 15%). On the 26 reactions by which the slabs' methods were checked, the mean absolute error was 0.72 eV (21% of the mean size) in ωB97M-V, 0.85 (25%) in ωB97M(2) and 0.32 (9.4%) in CCSD(T). On the 3 that burn ligands, the mean absolute error was 1.68 eV (2.7% of the mean size) in ωB97M-V, 1.68 (2.7%) in ωB97M(2) and 0.32 (2.1%) in CCSD(T) (on the 1 that gave a value). No scored case had Rh or Ir.", "enthalpy_at_25_°C_eV": {"CCSD(T)": 25.3, "ωB97M-V": 22.61, "ωB97M(2)": 25.06}}}, "doses": [{"dose": "TiCpCl3", "sum": "9 Ti5Si4(s) + 5 TiCpCl3(g) + 5 H* → 10 Ti5Si3(s) + 5 CpH(g) + 3 SiCl3* + 3 SiCl2*", "steps": [{"step": "TiCpCl3(g) → TiCpCl3*", "times": "5", "rev-vdW-DF2": [-2.57, 0.0, 3.7, 3.7, 3.7], "r²SCAN+rVV10": [-2.69, 0.0, 3.7, 3.7, 3.7], "optB88-vdW": [-2.6, 0.0, 3.7, 3.7, 3.7], "RPBE": [-1.03, 0.0, 3.7, 3.7, 3.7]}, {"step": "TiCpCl3* → TiCpCl2* + Cl*, with no saddle by assumption", "times": "5", "note": "Many starts of TiCpCl3* fell apart as they relaxed on the learned potential PET-MAD, so the simulation lets it split and rejoin with no saddle, beside any path that has one. DFT didn't test that.", "reaction_energy_eV": {"rev-vdW-DF2": -2.63, "r²SCAN+rVV10": -2.61, "optB88-vdW": -2.4, "RPBE": -1.79}}, {"step": "TiCpCl2* → TiCl2* + (Cp)*", "times": "5", "rev-vdW-DF2": [0.18, 0.66, 6.2, 7.3, 8.2], "r²SCAN+rVV10": [0.21, 0.69, 5.8, 7.1, 7.9], "optB88-vdW": [0.18, 0.7, 5.7, 6.9, 7.8], "RPBE": [0.03, 0.76, 5.1, 6.4, 7.4], "bonds_at_the_saddle": "Ti–C 2.71 Å", "log10_prefactor": 13.1}, {"step": "(Cp)* + H* → CpH*", "times": "5", "rev-vdW-DF2": [1.38, 1.88, -6.7, -3.3, -0.8], "r²SCAN+rVV10": [1.42, 2.0, -8.0, -4.3, -1.7], "optB88-vdW": [1.42, 1.95, -7.5, -3.9, -1.4], "RPBE": [1.39, 1.88, -6.8, -3.3, -0.9], "bonds_at_the_saddle": "C–H 1.45 Å", "log10_prefactor": 13.3}, {"step": "CpH* → CpH(g)", "times": "5", "rev-vdW-DF2": [2.26, 2.26, -5.9, -1.8, 1.1], "r²SCAN+rVV10": [2.37, 2.37, -7.2, -2.8, 0.2], "optB88-vdW": [2.1, 2.1, -4.2, -0.4, 2.3], "RPBE": [9.9, 11.3, 12.2], "log10_prefactor": 18.1}, {"step": "TiCl2* → TiCl* + Cl*", "times": "5", "rev-vdW-DF2": [-0.51, 0.35, 9.0, 9.6, 10.1], "r²SCAN+rVV10": [-0.51, 0.39, 8.6, 9.3, 9.8], "optB88-vdW": [-0.47, 0.33, 9.1, 9.7, 10.2], "RPBE": [-0.37, 0.38, 8.7, 9.4, 9.8], "bonds_at_the_saddle": "Ti–Cl 2.83 Å", "log10_prefactor": 12.7}, {"step": "Ti5Si4(s) → Ti5Si3(s) + Si*", "times": "9", "reaction_energy_eV": {"rev-vdW-DF2": 0.73, "r²SCAN+rVV10": 0.78, "optB88-vdW": 0.71, "RPBE": 0.79}}, {"step": "TiCl* → Ti* + Cl*", "times": "5", "rev-vdW-DF2": [-0.4, 0.46, 7.8, 8.6, 9.2], "r²SCAN+rVV10": [-0.39, 0.51, 7.3, 8.2, 8.9], "optB88-vdW": [-0.36, 0.46, 7.8, 8.6, 9.2], "RPBE": [-0.2, 0.54, 7.0, 8.0, 8.7], "bonds_at_the_saddle": "Ti–Cl 2.94 Å", "log10_prefactor": 12.7}, {"step": "Cl* + Si* → SiCl*", "times": "6", "rev-vdW-DF2": [1.47, 1.53, -2.9, -0.1, 1.9], "r²SCAN+rVV10": [1.6, 1.68, -4.5, -1.4, 0.8], "optB88-vdW": [1.46, 1.49, -2.5, 0.3, 2.2], "RPBE": [1.27, 1.33, -0.8, 1.6, 3.4], "bonds_at_the_saddle": "Si–Cl 2.59 Å", "log10_prefactor": 13.3}, {"step": "SiCl* + Cl* → SiCl2*", "times": "6", "rev-vdW-DF2": [0.86, 1.5, -3.2, -0.4, 1.5], "r²SCAN+rVV10": [0.87, 1.5, -3.3, -0.5, 1.5], "optB88-vdW": [0.82, 1.42, -2.3, 0.3, 2.1], "RPBE": [0.66, 1.11, 0.9, 3.0, 4.5], "bonds_at_the_saddle": "Si–Cl 3.13 Å", "log10_prefactor": 12.7}, {"step": "SiCl2* + Cl* → SiCl3*", "times": "3", "rev-vdW-DF2": [1.49, 2.11, -9.3, -5.4, -2.6], "r²SCAN+rVV10": [1.47, 2.27, -11.0, -6.7, -3.8], "optB88-vdW": [1.48, 2.07, -8.8, -5.0, -2.3], "RPBE": [1.27, 1.94, -7.4, -3.8, -1.3], "bonds_at_the_saddle": "Si–Cl 3.09 Å", "log10_prefactor": 13.2}, {"step": "Ti* → Ti(s)", "times": "5", "reaction_energy_eV": {"rev-vdW-DF2": 0.0, "r²SCAN+rVV10": -0.03, "optB88-vdW": -0.03, "RPBE": 0.03}}, {"step": "5/3 Ti(s) + Si* → 1/3 Ti5Si3(s)", "times": "3", "reaction_energy_eV": {"rev-vdW-DF2": -1.81, "r²SCAN+rVV10": -2.02, "optB88-vdW": -1.73, "RPBE": -1.91}}]}, {"dose": "SiCl4", "sum": "3 SiCl4(g) + 3 SiCl2* → 6 SiCl3*", "steps": [{"step": "SiCl4(g) → SiCl4*", "times": "3", "rev-vdW-DF2": [-2.35, 0.0, 4.8, 4.8, 4.7], "r²SCAN+rVV10": [-2.31, 0.0, 4.8, 4.8, 4.7], "optB88-vdW": [-2.35, 0.0, 4.8, 4.8, 4.7], "RPBE": [-0.93, 0.0, 4.8, 4.8, 4.7]}, {"step": "SiCl4* → SiCl3* + Cl*", "times": "3", "rev-vdW-DF2": [-2.46, 0.02, 12.2, 12.2, 12.3], "r²SCAN+rVV10": [-2.62, 0.03, 12.1, 12.1, 12.1], "optB88-vdW": [-2.39, 0.0, 12.3, 12.3, 12.3], "RPBE": [-2.21, 0.0, 12.3, 12.3, 12.3], "bonds_at_the_saddle": "Cl–Si 2.79 Å", "log10_prefactor": 12.4}, {"step": "SiCl2* + Cl* → SiCl3*", "times": "3", "values": "as above"}]}, {"dose": "H2", "sum": "9 Ti5Si3(s) + 9 SiCl3* + 16 H2(g) → 9 Ti5Si4(s) + 27 HCl(g) + 5 H*", "steps": [{"step": "SiCl3* → SiCl2* + Cl*", "times": "9", "rev-vdW-DF2": [-1.49, 0.63, 6.4, 7.5, 8.3], "r²SCAN+rVV10": [-1.47, 0.8, 4.5, 6.0, 7.0], "optB88-vdW": [-1.48, 0.59, 6.8, 7.8, 8.6], "RPBE": [-1.27, 0.67, 5.9, 7.2, 8.0], "bonds_at_the_saddle": "Si–Cl 3.09 Å", "log10_prefactor": 13.0}, {"step": "SiCl2* → SiCl* + Cl*", "times": "9", "rev-vdW-DF2": [-0.86, 0.64, 6.3, 7.5, 8.3], "r²SCAN+rVV10": [-0.87, 0.63, 6.3, 7.5, 8.3], "optB88-vdW": [-0.82, 0.59, 6.7, 7.8, 8.6], "RPBE": [-0.66, 0.44, 8.3, 9.1, 9.7], "bonds_at_the_saddle": "Si–Cl 3.13 Å", "log10_prefactor": 13.1}, {"step": "H2(g) → H2*", "times": "16", "rev-vdW-DF2": [-0.38, 0.0, 5.8, 5.7, 5.7], "r²SCAN+rVV10": [-0.42, 0.0, 5.8, 5.7, 5.7], "optB88-vdW": [-0.36, 0.0, 5.8, 5.7, 5.7], "RPBE": [-0.17, 0.0, 5.6, 5.5, 5.4]}, {"step": "SiCl* → Cl* + Si*", "times": "9", "rev-vdW-DF2": [-1.47, 0.06, 11.9, 12.0, 12.0], "r²SCAN+rVV10": [-1.6, 0.08, 11.6, 11.8, 11.9], "optB88-vdW": [-1.46, 0.03, 12.1, 12.2, 12.2], "RPBE": [-1.27, 0.06, 11.9, 12.0, 12.0], "bonds_at_the_saddle": "Si–Cl 2.59 Å", "log10_prefactor": 12.5}, {"step": "H2* + Cl* → HCl* + H*", "times": "27", "note": "Its top isn't a converged saddle, but is held where a learned potential's was.", "rev-vdW-DF2": [1.39, 1.59, -3.3, -0.6, 1.4], "r²SCAN+rVV10": [1.4, 1.61, -3.5, -0.7, 1.2], "optB88-vdW": [1.4, 1.6, -3.5, -0.7, 1.3], "RPBE": [1.17, 1.42, -1.5, 1.0, 2.7], "log10_prefactor": 13.4}, {"step": "HCl* → HCl(g)", "times": "27", "rev-vdW-DF2": [0.48, 0.48, 9.7, 10.4, 10.9], "r²SCAN+rVV10": [0.53, 0.53, 9.2, 10.0, 10.6], "optB88-vdW": [0.49, 0.49, 9.6, 10.4, 10.9], "RPBE": [0.08, 0.08, 13.0, 13.1, 13.1], "log10_prefactor": 14.7}, {"step": "2 H* → H2*", "times": "11", "rev-vdW-DF2": [2.3, 2.41, -12.1, -7.6, -4.4], "r²SCAN+rVV10": [2.49, 2.59, -14.1, -9.2, -5.8], "optB88-vdW": [2.28, 2.4, -12.1, -7.5, -4.4], "RPBE": [2.16, 2.29, -10.9, -6.5, -3.5], "bonds_at_the_saddle": "H–H 0.84 Å", "log10_prefactor": 13.6}, {"step": "Ti5Si3(s) + Si* → Ti5Si4(s)", "times": "9", "reaction_energy_eV": {"rev-vdW-DF2": -0.73, "r²SCAN+rVV10": -0.78, "optB88-vdW": -0.71, "RPBE": -0.79}}]}]}, "competing_reactions": {"fastest_steps_of_each_reactant_and_ligand": {"TiCpCl3*": [{"step": "TiCpCl3* → TiCpCl2* + Cl*", "note": "Its top isn't a converged saddle, but is held where a learned potential's was.", "rev-vdW-DF2": [-2.63, 0.01, 12.1, 12.1, 12.1], "r²SCAN+rVV10": [-2.61, 0.01, 12.1, 12.1, 12.1], "optB88-vdW": [-2.4, 0.01, 12.2, 12.2, 12.2], "RPBE": [-1.79, 0.0, 12.3, 12.3, 12.3], "log10_prefactor": 12.2}, {"step": "TiCpCl3* → Ti(cyclo[CCHCHCHCH])Cl3* + H*", "note": "Its lowest proposed path had no saddle. Any further barrier is the height of a pose on that path over the lowest one.", "rev-vdW-DF2": [-2.32, 6.0, 7.2, 8.0], "r²SCAN+rVV10": [-2.31, 0.76, 6.2, 7.3, 8.1], "optB88-vdW": [-2.06, 6.1, 7.2, 8.1], "RPBE": [-1.33, 0.84, 5.4, 6.7, 7.6], "log10_prefactor": 14.0}, {"step": "TiCpCl3* → TiCl3* + (Cp)*", "rev-vdW-DF2": [-1.88, 1.34, -0.1, 2.3, 4.0], "r²SCAN+rVV10": [-1.84, 1.42, -0.9, 1.6, 3.4], "optB88-vdW": [-1.69, 1.3, 0.3, 2.6, 4.2], "RPBE": [-1.31, 1.49, -1.7, 1.0, 2.9], "bonds_at_the_saddle": "Ti–C 2.25 Å", "log10_prefactor": 14.0}, {"step": "TiCpCl3* → TiCpCl3(g)", "rev-vdW-DF2": [2.57, 2.57, -8.2, -3.6, -0.4], "r²SCAN+rVV10": [2.69, 2.69, -9.5, -4.7, -1.4], "optB88-vdW": [2.6, 2.6, -8.5, -3.9, -0.7], "RPBE": [1.03, 1.03, 8.1, 9.9, 11.0], "log10_prefactor": 19.0}], "SiCl4*": [{"step": "SiCl4* → SiCl3* + Cl*", "values": "as above"}, {"step": "SiCl4* → SiCl4(g)", "rev-vdW-DF2": [2.35, 2.35, -8.3, -4.1, -1.2], "r²SCAN+rVV10": [2.31, 2.31, -7.9, -3.8, -0.9], "optB88-vdW": [2.35, 2.35, -8.2, -4.1, -1.1], "RPBE": [0.93, 0.93, 6.8, 8.4, 9.4], "log10_prefactor": 16.6}], "H2*": [{"step": "H2* → 2 H*", "rev-vdW-DF2": [-2.3, 0.1, 11.6, 11.7, 11.8], "r²SCAN+rVV10": [-2.49, 0.1, 11.6, 11.8, 11.9], "optB88-vdW": [-2.28, 0.12, 11.4, 11.6, 11.7], "RPBE": [-2.16, 0.12, 11.4, 11.6, 11.7], "bonds_at_the_saddle": "H–H 0.84 Å", "log10_prefactor": 12.7}, {"step": "H2* → H2(g)", "rev-vdW-DF2": [0.38, 0.38, 10.9, 11.4, 11.8], "r²SCAN+rVV10": [0.42, 0.42, 10.5, 11.1, 11.5], "optB88-vdW": [0.36, 0.36, 11.2, 11.7, 12.0], "RPBE": [0.17, 0.17, 13.0, 13.1, 13.1], "log10_prefactor": 14.8}, {"step": "H2* + Cl* → HCl* + H*", "values": "as above"}], "(Cp)*": [{"step": "(Cp)* → cyclo[CCHCHCHCH]* + H*", "rev-vdW-DF2": [-0.9, 0.76, 6.1, 7.3, 8.1], "r²SCAN+rVV10": [-1.01, 0.78, 5.9, 7.1, 8.0], "optB88-vdW": [-0.83, 0.82, 5.4, 6.8, 7.7], "RPBE": [-0.69, 0.85, 5.1, 6.5, 7.4], "bonds_at_the_saddle": "C–H 1.53 Å", "log10_prefactor": 14.0}]}, "the_precursor_alone": {"about": "One dose and purge of the precursor on the clean face at 400 °C, in rev-vdW-DF2's simulation.", "gases_given_off_less_taken_up_per_nm2": {"H2(g)": 4.7, "TiCpCl3(g)": -3.9, "TiCl4(g)": 2.8, "TiCl3(g)": 0.066}, "left_on_each_nm2": {"cyclo[CCCCHCH]*": 3.8, "Ti*": 0.93}, "one_of_its_routes": "TiCpCl3(g) → 3/4 TiCl4(g) + 1/4 Ti* + cyclo[CCCCHCH]* + 3/2 H2(g)", "steps": [{"step": "TiCpCl3(g) → TiCpCl3*", "values": "as above"}, {"step": "TiCpCl3* → TiCpCl2* + Cl*, with no saddle by assumption", "values": "as above"}, {"step": "TiCpCl2* → TiCpCl* + Cl*", "rev-vdW-DF2": [-0.6, 0.41, 8.7, 9.4, 9.9], "r²SCAN+rVV10": [-0.71, 0.35, 9.4, 10.0, 10.4], "optB88-vdW": [-0.6, 0.37, 9.1, 9.7, 10.2], "RPBE": [-0.51, 0.35, 9.4, 10.0, 10.4], "bonds_at_the_saddle": "Ti–Cl 3.27 Å", "log10_prefactor": 13.0}, {"step": "TiCpCl* → Ti(Cp)* + Cl*", "rev-vdW-DF2": [-0.61, 0.44, 7.8, 8.8, 9.4], "r²SCAN+rVV10": [-0.62, 0.5, 7.1, 8.2, 9.0], "optB88-vdW": [-0.65, 0.42, 8.0, 8.9, 9.6], "RPBE": [-1.1, 0.11, 11.3, 11.7, 11.9], "bonds_at_the_saddle": "Ti–Cl 2.80 Å", "log10_prefactor": 12.6}, {"step": "Ti(Cp)* → Ti(cyclo[CCHCHCHCH])* + H*", "rev-vdW-DF2": [-0.74, 5.8, 6.9, 7.7], "r²SCAN+rVV10": [-0.78, 0.84, 5.1, 6.4, 7.3], "optB88-vdW": [-0.58, 0.88, 4.6, 6.0, 6.9], "RPBE": [-0.17, 1.09, 2.4, 4.2, 5.4], "bonds_at_the_saddle": "C–H 1.52 Å", "log10_prefactor": 13.7}, {"step": "Ti(cyclo[CCHCHCHCH])* → Ti* + cyclo[CCHCHCHCH]*", "rev-vdW-DF2": [0.32, 0.75, 4.6, 5.9, 6.9], "r²SCAN+rVV10": [0.43, 0.9, 3.0, 4.6, 5.8], "optB88-vdW": [0.36, 0.74, 4.7, 6.1, 7.1], "RPBE": [0.55, 0.95, 2.5, 4.3, 5.5], "bonds_at_the_saddle": "Ti–C 3.96 Å", "log10_prefactor": 12.6}, {"step": "cyclo[CCHCHCHCH]* → cyclo[CCCHCHCH]* + H*", "rev-vdW-DF2": [-1.62, 0.3, 10.9, 11.2, 11.5], "r²SCAN+rVV10": [-1.73, 0.31, 10.7, 11.1, 11.4], "optB88-vdW": [-1.61, 0.34, 10.4, 10.8, 11.1], "RPBE": [-1.49, 0.37, 10.1, 10.6, 10.9], "bonds_at_the_saddle": "C–H 1.44 Å", "log10_prefactor": 13.8}, {"step": "cyclo[CCCHCHCH]* → cyclo[CCCCHCH]* + H*", "rev-vdW-DF2": [-0.99, 1.29, 0.8, 2.9, 4.4], "r²SCAN+rVV10": [-1.05, 1.36, 0.0, 2.2, 3.8], "optB88-vdW": [-0.93, 1.37, -0.1, 2.2, 3.8], "RPBE": [-0.78, 1.44, -0.9, 1.5, 3.3], "bonds_at_the_saddle": "C–H 1.68 Å", "log10_prefactor": 14.2}, {"step": "Ti* + Cl* → TiCl*", "times": "3/4", "rev-vdW-DF2": [0.4, 0.86, 4.0, 5.6, 6.7], "r²SCAN+rVV10": [0.39, 0.9, 3.6, 5.3, 6.5], "optB88-vdW": [0.36, 0.82, 4.5, 6.0, 7.1], "RPBE": [0.2, 0.74, 5.3, 6.7, 7.6], "bonds_at_the_saddle": "Ti–Cl 2.94 Å", "log10_prefactor": 13.2}, {"step": "TiCl* + Cl* → TiCl2*", "times": "3/4", "rev-vdW-DF2": [0.51, 0.85, 4.0, 5.6, 6.7], "r²SCAN+rVV10": [0.51, 0.89, 3.6, 5.3, 6.4], "optB88-vdW": [0.47, 0.8, 4.6, 6.1, 7.1], "RPBE": [0.37, 0.74, 5.2, 6.6, 7.5], "bonds_at_the_saddle": "Ti–Cl 2.83 Å", "log10_prefactor": 13.1}, {"step": "TiCl2* + Cl* → TiCl3*", "times": "3/4", "rev-vdW-DF2": [0.57, 0.94, 3.1, 4.8, 6.0], "r²SCAN+rVV10": [0.56, 0.98, 2.7, 4.5, 5.8], "optB88-vdW": [0.53, 0.9, 3.5, 5.2, 6.4], "RPBE": [0.45, 0.88, 3.7, 5.4, 6.5], "bonds_at_the_saddle": "Ti–Cl 2.91 Å", "log10_prefactor": 13.1}, {"step": "TiCl3* + Cl* → TiCl4*, with no saddle by assumption", "times": "3/4", "note": "Many starts of TiCl4* fell apart as they relaxed on the learned potential PET-MAD, so the simulation lets it split and rejoin with no saddle, beside any path that has one. DFT didn't test that.", "reaction_energy_eV": {"rev-vdW-DF2": 2.29, "r²SCAN+rVV10": 2.37, "optB88-vdW": 2.17, "RPBE": 1.97}}, {"step": "TiCl4* → TiCl4(g)", "times": "3/4", "rev-vdW-DF2": [2.75, 2.75, -11.5, -6.6, -3.2], "r²SCAN+rVV10": [2.92, 2.92, -13.4, -8.1, -4.5], "optB88-vdW": [2.77, 2.77, -11.8, -6.8, -3.4], "RPBE": [1.37, 1.37, 3.1, 5.5, 7.1], "log10_prefactor": 17.6}, {"step": "2 H* → H2*", "times": "3/2", "values": "as above"}, {"step": "H2* → H2(g)", "times": "3/2", "values": "as above"}]}, "by_thermodynamics": {"about": "Each reactant's most favourable overall reaction by itself or with the film, whatever its rate, among the calculated solids and this network's gases, by rev-vdW-DF2's free energy at 300 °C.", "TiCpCl3": {"reaction": "32/5 Ti5Si3(s) + TiCpCl3(g) → 24/5 Ti5Si4(s) + 3/2 TiCl2(s) + 5/2 TiH2(s) + 5 TiC(s)", "electronic energy, and free energy at 200, 300 and 400 °C with each gas at 1 bar, in eV": {"rev-vdW-DF2": [-9.52, -8.27, -7.92, -7.57], "r²SCAN+rVV10": [-9.93, -8.68, -8.33, -7.98], "optB88-vdW": [-10.07, -8.82, -8.47, -8.12], "RPBE": [-4.8, -3.56, -3.21, -2.85]}, "agreement": "The functionals agree on the sign at 300 °C, where they differ by up to 5.26 eV, or 75% of its mean size."}, "SiCl4": {"reaction": "13/5 Ti5Si3(s) + SiCl4(g) → 11/5 Ti5Si4(s) + 2 TiCl2(s)", "electronic energy, and free energy at 200, 300 and 400 °C with each gas at 1 bar, in eV": {"rev-vdW-DF2": [-3.68, -2.5, -2.27, -2.05], "r²SCAN+rVV10": [-3.76, -2.58, -2.35, -2.12], "optB88-vdW": [-3.99, -2.81, -2.58, -2.36], "RPBE": [-1.51, -0.33, -0.11, 0.12]}, "agreement": "The functionals agree on the sign at 300 °C, where they differ by up to 2.47 eV, or 135% of its mean size."}, "H2": "none"}, "decomposition_in_the_gas": {"method": "Single points in Gaussian bases in our DFT code, on PBE0-D3(BJ) structures, for the single steps that a search with the learned potential OrbMol-v2 found likeliest. Saddles have transition-state theory's rates, and bonds that break without one a ceiling, from rejoining at every collision. The rates are for 10 Pa of the vapour in 100 Pa of N2, and are forward ones alone, so less is lost where the products rejoin. Surfaces, chains and routes of several steps aren't counted, and can be far faster. Against 5 measured rates of silanes' and aluminium alkyls' eliminations at high pressure, the rates were off by a mean factor of 18.1 in ωB97M-V, 19.8 in PBE0-D3(BJ) and 86.0 in r²SCAN-D4. As free-energy barriers, in ωB97M-V, 8 differences between them of over 0.2 eV (0.68 on average) were 29% off, and 100% had the right sign. So ωB97M-V missed our pass mark (tenfold, with differences under 50% off and 85% right in sign). No transition metal's rate was checked, nor the slowing at low pressure. These rates aren't in the simulation.", "TiCpCl3": {"fastest_at_400_°C": "TiCpCl3 → TiCl3 + Cp", "doubts": ["Some of these results are doubtful; see the notes after them."], "log10 of a ceiling on the calculated channels' forward rate per second at 200, 300 and 400 °C": {"ωB97M-V": [-12.3, -6.8, -3.0], "PBE0-D3(BJ)": [-13.6, -7.9, -3.9], "r²SCAN-D4": [-15.0, -9.1, -4.9], "ωB97M(2)": [-17.0, -10.7, -6.3], "CCSD(T)": [-16.8, -10.5, -6.1]}, "notes_on_the_results": {"doubts": ["ωB97M-V's energy of TiCpCl3 → TiCl3 + Cp is 40 kJ/mol below CCSD(T)'s 346 (both electronic), so the main value is unsure."]}}, "SiCl4": {"fastest_at_400_°C": "SiCl4 → SiCl3 + Cl", "log10 of a ceiling on the calculated channels' forward rate per second at 200, 300 and 400 °C": {"ωB97M-V": [-33.7, -25.2, -19.3], "PBE0-D3(BJ)": [-31.8, -23.6, -18.0], "r²SCAN-D4": [-31.6, -23.5, -17.9], "ωB97M(2)": [-33.3, -24.9, -19.1], "CCSD(T)": [-32.7, -24.4, -18.6]}}, "H2": {"fastest_at_400_°C": "H2 → 2 H", "log10 of a ceiling on the calculated channels' forward rate per second at 200, 300 and 400 °C": {"ωB97M-V": [-39.8, -31.6, -25.8], "PBE0-D3(BJ)": [-38.0, -30.1, -24.5], "r²SCAN-D4": [-39.4, -31.3, -25.6], "ωB97M(2)": [-39.8, -31.6, -25.8], "CCSD(T)": [-40.2, -31.9, -26.1]}}}}, "simulated_growth": {"about": "Simulated every 25 °C. Growth is the metal's atoms a nm² in the last cycle, and counts from 0.15. It's unlimited, as in chemical vapour deposition, if it's over 30 or if a dose of the precursor by itself still deposits over a quarter as much after 200 to 1,900 s of it, on the shared steps, which lack any traps or routes that this cycle's add. That deposit may then still be changing, by tenfold or more. What one reactant deposits otherwise is named at about that share, and etching is a net loss of the metal. Such rates assume an endless supply of gas. Self-limited growth needn't be saturated, since the cycle may clear the residues that stop a reactant by itself. A window is where growth is self-limited, the metal's share of the deposit is within 9 at.% of the film's, the precursor doesn't go on depositing with its residues, and no foreign solid is named. One is named only if it's favoured at the end of every dose (in unlimited growth, of the precursor's), among the elements and the incomplete set of compounds, nearly all binary, that were calculated. The face also has to hold over one atom a nm² of each of its foreign elements, even if only in whole ligands, so a solid may be favoured within a window too. Of several, the one that gains most for each of its atoms is named, though another may be more stable. All four functionals put every checked deposition from a halide, a carbonyl or RuO4 too far uphill, by about half of its enthalpy's mean size, so a lack of growth, or etching, may be false even where they agree.", "doubt": "The precursor's carbon has no sink in the model's main runs, so any that stays shuts the face, and limits the growth by assumption. A lack of deposition by the precursor alone, or a window's upper end, is therefore no sign that it's stable. In the other limit, if its carbon can also become graphite with no barrier, which may be too easy, the precursor alone still stops up to 650 °C in rev-vdW-DF2. Other residues, or fragments that don't reach bare C, can still shut the face, so that is no sign of stability either. ", "rev-vdW-DF2": {"outcomes": {"50 to 175 °C": "no growth of Ti5Si3, with solid TiCl3 favoured", "200 °C": "no growth of Ti5Si3", "225 to 400 °C": "etching, with solid TiC favoured", "425 °C": "etching, with solid TiC favoured; a dose converts or removes nearly all of the main solid within reach, so the amounts may depend on that assumed depth", "450 to 475 °C": "no growth of Ti5Si3, with solid TiC favoured", "500 °C": "etching, with solid TiC favoured", "525 to 650 °C": "etching, with solid C favoured; a dose converts or removes nearly all of the main solid within reach, so the amounts may depend on that assumed depth"}, "°C": [100, 150, 200, 250, 300, 350, 400], "Ti in a cycle": [0, -0.12, -0.093, -0.25, -0.37, -2.8], "Si in a cycle": [0, 0, -0.056, -0.15, -0.22, -0.72, -1.7], "Ti from the precursor alone, with no sink for its carbon": [0, 0, 0, 0, 0, 0, 0], "Ti from the precursor alone, if its residues can form solids, and its carbon graphite, with no barrier": [0, 0, 0, 0, 0, 0, 0.017], "still_changing_in_the_last_cycle": "150, 350 to 375, 450 and 500 °C", "C left in broken ligands by its first dose": [7.5, 7.2, 7.1, 6.8, 6.6, 11, 19], "at_200_°C_where_the_cycles_give_no_growth": {"left_on_each_nm2": {"H*": 3.4, "SiCl3*": 2.8, "cyclo[CCCCHCH]*": 2.4, "cyclo[CCCHCHCH]*": 1.1}}}, "r²SCAN+rVV10": {"outcomes": {"50 to 175 °C": "no growth of Ti5Si3, with solid TiCl3 favoured", "200 °C": "no growth of Ti5Si3", "225 to 250 °C": "no growth of Ti5Si3, with solid TiC favoured", "275 to 300 °C": "etching, with solid TiC favoured", "325 to 500 °C": "no growth of Ti5Si3, with solid TiC favoured", "525 °C": "etching, with solid TiC favoured", "550 °C": "etching, with solid TiC favoured; a dose converts or removes nearly all of the main solid within reach, so the amounts may depend on that assumed depth", "575 to 650 °C": "etching, with solid C favoured; a dose converts or removes nearly all of the main solid within reach, so the amounts may depend on that assumed depth"}, "°C": [100, 150, 200, 250, 300, 350, 400], "Ti in a cycle": [0, 0, -0.034, -0.2, -0.085, -0.063], "Si in a cycle": [0, 0, 0, -0.12, -0.053, -0.039], "Ti from the precursor alone, with no sink for its carbon": [0, 0, 0, 0, 0, 0, 0], "Ti from the precursor alone, if its residues can form solids, and its carbon graphite, with no barrier": [0, 0, 0, 0, 0, 0, 0], "still_changing_in_the_last_cycle": "250, 375 to 425 and 525 to 550 °C", "C left in broken ligands by its first dose": [7.5, 7.0, 7.1, 7.2, 6.2, 6.4, 11]}, "optB88-vdW": {"outcomes": {"50 to 150 °C": "no growth of Ti5Si3, with solid TiCl3 favoured", "175 to 225 °C": "no growth of Ti5Si3, with solid TiC favoured", "250 to 375 °C": "etching, with solid TiC favoured", "400 to 425 °C": "etching, with solid TiC favoured; a dose converts or removes nearly all of the main solid within reach, so the amounts may depend on that assumed depth", "450 °C": "etching, with solid TiC favoured", "475 °C": "no growth of Ti5Si3, with solid TiC favoured", "500 °C": "etching, with solid TiC favoured", "525 to 650 °C": "etching, with solid C favoured; a dose converts or removes nearly all of the main solid within reach, so the amounts may depend on that assumed depth"}, "°C": [100, 150, 200, 250, 300, 350, 400], "Ti in a cycle": [0, 0, -0.046, -0.2, -0.29, -1.7, -8.4], "Si in a cycle": [0, -0.011, -0.028, -0.12, -0.17, -0.99, -5.0], "Ti from the precursor alone, with no sink for its carbon": [0, 0, 0, 0, 0, 0, 0], "Ti from the precursor alone, if its residues can form solids, and its carbon graphite, with no barrier": [0, 0, 0, 0, 0, 0, 0], "still_changing_in_the_last_cycle": "150 and 450 to 500 °C", "C left in broken ligands by its first dose": [7.5, 7.1, 7.2, 7.0, 6.6, 8.5, 20], "at_225_°C_where_the_cycles_give_no_growth": {"left_on_each_nm2": {"cyclo[CCCCHCH]*": 4.0, "SiCl3*": 3.1, "cyclo[CCCHCHCH]*": 0.18}}}, "RPBE": {"outcomes": {"50 to 125 °C": "no growth of Ti5Si3", "150 °C": "no growth of Ti5Si3, with solid TiCl3 favoured", "175 to 225 °C": "no growth of Ti5Si3", "250 to 325 °C": "etching", "350 to 375 °C": "etching, with solid TiC favoured", "400 to 425 °C": "etching, with solid TiC favoured; a dose converts or removes nearly all of the main solid within reach, so the amounts may depend on that assumed depth", "450 to 625 °C": "etching, with solid C favoured; a dose converts or removes nearly all of the main solid within reach, so the amounts may depend on that assumed depth", "650 °C": "etching; a dose converts or removes nearly all of the main solid within reach, so the amounts may depend on that assumed depth"}, "°C": [100, 150, 200, 250, 300, 350, 400], "Ti in a cycle": [0, 0, -0.034, -0.26, -0.88, -2.3, -4.9], "Si in a cycle": [0, 0, -0.021, -0.15, -0.53, -1.4, -2.9], "Ti from the precursor alone, with no sink for its carbon": [0, 0, 0, 0, 0, 0, 0], "Ti from the precursor alone, if its residues can form solids, and its carbon graphite, with no barrier": [0, 0, 0, 0, 0, 0, 0], "still_changing_in_the_last_cycle": "300, 350 to 375 and 425 °C", "C left in broken ligands by its first dose": [5.3, 5.4, 5.5, 6.2, 8.5, 11, 11], "at_225_°C_where_the_cycles_give_no_growth": {"left_on_each_nm2": {"Si*": 5.0, "SiCl2*": 2.6, "H*": 2.2}}}, "rev-vdW-DF2, if every adsorbate crowds every other": {"50 to 200 °C": "no growth of Ti5Si3, with solid TiCl3 favoured", "225 °C": "no growth of Ti5Si3", "250 to 650 °C": "no growth of Ti5Si3, with solid TiC favoured"}, "rev-vdW-DF2, if a metal atom can join or leave the film with one halogen, as at a kink": {"50 to 75 °C": "no growth of Ti5Si3", "100 to 150 °C": "no growth of Ti5Si3, with solid TiCl3 favoured", "175 to 200 °C": "no growth of Ti5Si3", "225 °C": "etching", "250 to 400 °C": "etching, with solid TiC favoured", "425 °C": "etching, with solid TiC favoured; a dose converts or removes nearly all of the main solid within reach, so the amounts may depend on that assumed depth", "450 to 475 °C": "no growth of Ti5Si3, with solid TiC favoured", "500 °C": "etching, with solid TiC favoured", "525 to 650 °C": "etching, with solid C favoured; a dose converts or removes nearly all of the main solid within reach, so the amounts may depend on that assumed depth"}}, "one_simulated_cycle": {"about": "Cycle 100 of rev-vdW-DF2's simulation at 400 °C, on each nm². Only the largest amounts are given.", "doses": [{"dose": "TiCpCl3", "gases_given_off_less_taken_up": {"TiCl4(g)": 0.13}, "left_after_its_purge": {"C*": 2.4, "H*": 2.1, "SiCl2*": 1.9, "cyclo[CCCCHCH]*": 1.5, "SiCl3*": 1.3, "CHCHC*": 1.2}, "change_in_solids": {"Ti5Si3(s)": -0.39, "Ti5Si4(s)": 0.37, "TiSi(s)": -0.043}}, {"dose": "SiCl4", "gases_given_off_less_taken_up": {"SiCl2(g)": 8.9, "SiCl4(g)": -7.3, "TiCl4(g)": 2.6, "SiHCl3(g)": 0.045}, "left_after_its_purge": {"C*": 2.4, "H*": 2.1, "SiCl2*": 1.7, "SiCl3*": 1.7, "cyclo[CCCCHCH]*": 1.5, "CHCHC*": 1.3}, "change_in_solids": {"Ti5Si4(s)": -0.35, "Ti5Si3(s)": -0.18, "TiSi(s)": 0.061}}, {"dose": "H2", "gases_given_off_less_taken_up": {"TiCl4(g)": 0.065, "H2(g)": -0.04, "TiCpCl3(g)": 0.0075, "SiCl4(g)": 0.0061}, "left_after_its_purge": {"C*": 2.4, "SiCl2*": 2.2, "H*": 2.1, "cyclo[CCCCHCH]*": 1.5, "SiCl3*": 1.3, "CHCHC*": 1.3}, "change_in_solids": {"Ti5Si4(s)": -0.022}}]}, "simulated_window_up_to_400_°C": {"rev-vdW-DF2": "none", "r²SCAN+rVV10": "none", "optB88-vdW": "none", "RPBE": "none", "agreement": "No functional has one.", "rev-vdW-DF2, if every adsorbate crowds every other": "none", "rev-vdW-DF2, if a metal atom can join or leave the film with one halogen, as at a kink": "none"}}